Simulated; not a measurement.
{"formula": "YAlTeO6", "space_group": "P-31c", "property": "point defect", "of": {"defect": "Al on Y's site"}, "method": {"name": "r²SCAN supercell at one k-point, searched from several starting structures in PBEsol, corrected for its size, and set against HSE06's band edges", "program": "VASP 6.6.1, with our DFT code for the band edges and the permittivity, and pydefect 0.10.1 for the correction", "known_error": "This sort of defect wasn't checked systematically, but donors' levels deeper than 0.1 eV were 0.4 eV from measured ones on average, and anion vacancies' 0.6 eV, and localised holes were up to 0.8 eV too deep; formation energies were 0.5 eV off for Schottky and Frenkel pairs, nearly all in halides, and a like calculation of neutral oxygen vacancies was 0.8 eV off."}, "notes": ["Charges from +4 to −2 were calculated, in a supercell of 72 atoms whose images lie 9.8 Å apart. There, at one mean-value k-point, away from Γ, VASP relaxed 21 defect structures with PBEsol, and then, with r²SCAN, the best at each charge that the defect held. A relaxation stops, often at its first step in the second functional, once it is predicted to gain under 4 meV more in the first or 8 meV in the second, and that gain is counted. One that runs out of steps may have up to 50 meV left. The size correction (after Kumagai and Oba) uses a static permittivity of 11.0 to 12.0 by axis.", "O₂ is taken as no richer than at 1000 K and 1 bar, and all else is at 0 K.", "An electron that might trap itself beside it wasn't sought. This Al has its usual valence at a charge of 0, so at −2 the last electrons may be trapped on the host's atoms beside it. Only the nearest neighbours are listed, so longer bonds may be left out. HSE06 often makes so wide a gap too narrow, by a few tenths of an eV or, in the widest, by over 2 eV, so levels may lie further from one edge or both than is given, and one just inside the true gap may be missed. The edges' error also passes into the formation energies of charged states, and of those with a shallow or localised carrier.", "The remaining notes are on the crystal's structure and ground state.", "The gap in r²SCAN is typically 20 to 30% too narrow, by our tests."], "caution": "Some of these results are doubtful; see the notes after them.", "values": {"host_band_gap_eV": 5.64, "stable_charges": [1, 0], "further_charges_may_be_stable": true, "transition_levels": [{"charges": "+1/0", "above_valence_band_eV": 1.23, "below_conduction_band_eV": 4.41, "kind": "hole localised at the defect"}], "formation_energy_with_fermi_level_at_valence_band_top_eV": {"+2": 2.05, "+1": 1.67, "0": 2.9}, "formation_energy_with_fermi_level_in_mid_gap_eV": 2.9, "growth_for_these_energies": {"favours_the_defect": "most", "chemical_potentials_from_elements_at_0_K_eV": {"Al": -6.01, "Y": -7.95}, "in_equilibrium_with": ["solid Al₂TeO₆ (structure by analogy)"]}, "opposite_growth": {"chemical_potentials_from_elements_at_0_K_eV": {"Al": -6.96, "Y": -8.7}, "in_equilibrium_with": ["solid Y₂TeO₆ from the Materials Project"], "adds_to_formation_energy_eV": 0.21}, "unpaired_electrons": {"+1": 1, "0": 0}, "capture_of_a_carrier": {"charge_before": 1, "captures": "electron", "zero_phonon_line_eV": 4.41, "relaxation_energy_eV": 1.34, "mean_phonon_energy_meV": 61, "huang_rhys_factor": 21.8, "classical_barrier_to_nonradiative_capture_eV": 1.75, "emission_peak_if_radiative_eV": 3.07, "emission_width_at_300_K_eV": 0.74}}, "structure": {"cell": {"a": 5.017, "c": 9.79}, "sites": [["Y", "2b", 0, 0, 0], ["Al", "2c", "1/3", "2/3", 0.25], ["Te", "2d", "2/3", "1/3", 0.25], ["O", "12i", 0.002, 0.3666, 0.1421]], "relaxed_in": "r²SCAN", "starting_structure": "a calculated one from the Alexandria database"}, "ground_state": {"method": "r²SCAN", "program": "our DFT code", "energy_above_hull_meV_per_atom": 0, "magnetic_order": "none"}, "notes_on_the_results": {"notes": ["Aligned by the mean electrostatic potential, HSE06's valence-band top lies 0.85 eV below r²SCAN's, and its conduction-band bottom 0.34 eV above r²SCAN's, whose gap is 4.44 eV with the supercell's settings. These values leave out spin–orbit coupling, which hardly changes the ground state's gap. Unless it is said below, a deep level stays put while those edges move, so its depth changes by that edge's shift.", "At the level (+1/0) the hole is localised on a single O (one with 2 Al and 1 Te neighbours). Its energy is taken from the orbital that it empties, in the distorted cell with that orbital filled, since r²SCAN would spread it out, and moves with the valence-band top from r²SCAN to HSE06.", "At a charge of 0, it has 6 O at 2.10 to 2.15 Å, where Y had 6 O at 2.30 Å. At a charge of −2, it has 6 O at 1.81 to 2.40 Å, where Y had 6 O at 2.30 Å. At a charge of +1 the defect has the localised hole. 82% of its orbital is on one O. The O's bond to Te, of 1.96 Å, lengthens by 0.13 Å, and its 2 bonds to Al, of 1.98 to 2.14 Å, lengthen by between 0.14 and 0.23 Å.", "At a charge of +2 it or the atoms near it can rearrange, but the best such structure that was found misses being stable by 0.38 eV where it comes nearest: it has 6 O at 1.91 to 2.26 Å, where Y had 6 O at 2.30 Å, and lies 0.3 Å off the site, and one O atom has moved 0.9 Å off its site, and two O have formed a bond of 1.52 Å.", "At a charge of +1 the defect can capture an electron from the conduction-band bottom, which frees 4.41 eV. The atoms then move, by 2.8 amu^½ Å in mass-weighted distance, and give 1.34 eV to phonons, so the emission peaks at 3.07 eV. Of that relaxation, 0.38 eV is the correction for the cell's size, mostly for the ions' polarisation beyond it. The motion and its forces are only those within the cell. By the forces that set off that motion, the phonons' mean energy is 61 meV, and so the Huang–Rhys factor is 22. That makes the band 0.68 eV wide at half its height in the cold, and 0.74 eV at 300 K. The two states' parabolas cross 1.8 eV up, which is the classical barrier to capture without light. Any error in HSE06's gap passes into these energies. Stiff modes rule the phonons' mean energy, so the Huang–Rhys factor is a lower bound. The electron is taken from its band's edge, though by this method it first traps itself in this crystal, by 1.05 eV, which would lower the zero-phonon line by as much. In our tests in GaN, this method's emission peaks were 0.15 to 0.9 eV too low.", "At a charge of −2, but for the move of the conduction-band bottom to HSE06's, electrons are bound hardly more deeply than in the perfect crystal, if at all, and may lie on the host. So that charge isn't counted. By this method a hole also traps itself in the perfect crystal, by 0.84 eV, so no more than the rest of its depth binds it to the defect. Whether a charge more negative than 0 is stable isn't known, since that turns on an energy that this method can't give.", "These numbers aren't settled, and are only for information. With the Fermi level at the valence-band top, the formation energy came out at 7.83 eV at a charge of −1 and 12.34 eV at −2. Counted from the valence-band top, the runs put the level (0/−2) at 4.72 eV."]}, "run_times": {"this_property": ["Our DFT code, r²SCAN single point (18 atoms, 48 k-points): 6 s on 4 vCPUs (Intel Xeon 6975P-C).", "Our DFT code, HSE06 single point with band energies (18 atoms, 32 k-points, bands at 1 k-point): 27 s on 16 vCPUs (AMD EPYC).", "Our DFT code, r²SCAN single point with band energies (18 atoms, 108 k-points, bands at 4 k-points): 12 s on 4 vCPUs (Intel Xeon 6975P-C).", "Our DFT code, r²SCAN DFPT Γ-point phonons, permittivity and Born charges with their ground state (18 atoms, 48 k-points, further k-points of its own for the field's response): 51 s on 4 vCPUs (AMD EPYC 9R45).", "pydefect, finite-size charge corrections, 26 runs: 2 to 3 s each on 4 vCPUs, summing to 65 s.", "Its runs, timed or not, include those on the perfect crystal, and any on an element, but not those behind its hull of competing phases."]}}